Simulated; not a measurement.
{"formula": "CaCu4P2", "space_group": "P4_2/mnm", "property": "pair of antisites", "of": {"defect": "Ca and Cu on each other's sites", "charge": 0}, "method": {"name": "r²SCAN supercell, relaxed in a fixed cell", "program": "dft", "known_error": "It wasn't checked against measurement; in our tests larger cells changed it by up to 0.52 eV, and may change it by more where the two atoms aren't neighbours or leave their sites."}, "notes": ["Two nearby atoms of unlike elements, from among Ca and Cu, were exchanged in a supercell of 56 atoms that repeats every 10.3 Å, and all atoms were relaxed in the fixed cell."], "caution": "The crystal's structure or ground state is in some doubt; see the notes after the results.", "values": {"energy_to_exchange_two_nearby_atoms_eV": 3.85}, "structure": {"cell": {"a": 7.256, "c": 3.769}, "sites": [["Ca", "2a", 0, 0, 0], ["Cu", "8i", 0.1639, 0.5834, 0], ["P", "4f", 0.2805, 0.2805, 0]], "relaxed_in": "r²SCAN", "starting_structure": "a calculated one from the Materials Project"}, "ground_state": {"method": "r²SCAN", "program": "dft", "energy_above_hull_meV_per_atom": 0, "magnetic_order": "none"}, "notes_on_the_results": {"notes": ["The cheapest pair is Ca–Cu (3.25 Å), whose exchange takes 3.85 eV.", "The mean distance to the atoms that were nearest to each site goes from 3.05 to 3.16 Å with Cu on Ca's site (8 Cu and 6 P, which end at 2.36 to 4.00 Å) and from 2.44 to 2.69 Å with Ca on Cu's site (1 Cu and 3 P, which end at 2.61 to 2.86 Å). Those atoms are each site's nearest before the swap, and needn't be so afterwards. The distances that shorten by 0.4 Å or more, to under 3.6 Å, are 1 Ca–Cu from 3.77 to 2.83 Å, 4 Cu–Cu from 3.14 to 2.65 Å, 2 Cu–P from 2.94 to 2.37 Å and 1 Ca–P from 3.37 to 2.89 Å. One Cu atom moves by 1.0 Å.", "A learned potential (PET-OMat) gave DFT its first guesses. It also pushed the atoms around this pair to look for other minima, and the lowest that it reached in that way led DFT to the form that counts. Also relaxed: Ca–Cu (3.14 Å), 0.01 eV higher; Ca–Cu (3.25 Å) from its first guess, 0.08 eV higher.", "The remaining notes are on the crystal's structure and ground state.", "Learned potentials relaxed some other structures of this formula and put them higher, and DFT didn't calculate them, so one may still be lower."]}, "run_times": {"this_property": ["The learned potential PET-OMat, relaxations of a supercell with an antisite pair (56 atoms, 2 defect positions): 50 s on 16 vCPUs (AMD EPYC).", "r²SCAN relaxation in a fixed cell, 4 runs (56 atoms, 3×3×3 k-mesh): from 44 s (4 steps) to 85 s (6 steps) on 16 vCPUs (AMD EPYC), summing to 4.3 min.", "r²SCAN single point, 10 runs: from 12 s (14 atoms, 800 k-points) to 6.9 min (56 atoms, 200 k-points) on 16 vCPUs (AMD EPYC), summing to 24 min.", "r²SCAN single point (14 atoms, 108 k-points): 12 s on 4 vCPUs (AMD EPYC).", "Together these used 7.7 vCPU-hours.", "Its runs, timed or not, include those on the perfect crystal."]}}